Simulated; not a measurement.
{"material": "amorphous Hf₀.₆Nb₀.₄O₂.₂ on monolayer MoS₂", "family": "amorphous insulators on monolayer channels", "design": {"channel": "MoS2", "host": "Hf", "guest": "Nb", "share": 0.4, "nitrogen": 0}, "what": "one periodic stack of amorphous Hf₀.₆Nb₀.₄O₂.₂ and monolayer MoS₂, with two interfaces", "formula": "Hf21Mo12Nb14H8O81S24", "method": "A stack is periodic, with one perfect trigonal prismatic sheet of 12 formula units between the two faces of a film of the insulator. The film was melted and quenched alone by the learned potential PET-MAD, with every mass set to 25 u, and four hydrogens on each face, which extra anions balance (two H₂O in an oxide). Restraints kept it within 21 Å, the anions apart, and each hydrogen on an anion near its face. That potential, with D3's dispersion, laid the sheet on the film and set the stack's height. Then r²SCAN+rVV10 relaxed its atoms for up to about eight steps at Γ, and r²SCAN at one other k-point lined up the sheet and the film's middle by the potentials at their atoms. The insulator's edges are medians over 6 cells of the glass alone, which PET-MAD quenched and r²SCAN relaxed. They are from PBE0 with 1/ε∞ of exact exchange, in one snapshot of PET-MAD's zero-point and 300 K vibrations. The sheet is cut from the 2H crystal, as r²SCAN+rVV10 relaxes that. Its edges are the free sheet's in HSE06, each moved as spin–orbit coupling moves r²SCAN's. The code is our DFT code, but for the crystal, the spin–orbit shifts and the glass's ε∞, which are VASP's.", "check_against_measurements": {"summary": "This method failed its check, against 20 barriers for holes by photoemission on MoS₂ and WS₂ of one or more layers. A change of insulator was 1.31 eV off (root mean square), where 0.5 was allowed and predicting no change gives 1.28. The values were 1.0 eV off, and the worst, one each of TiO₂ and ZnO, 2.5 eV. Three changes of channel on silica were 0.95 eV off, against 0.57. Six conduction edges by internal photoemission were from 0.4 eV too low to 1.4 eV too high. These figures are from before hydrogen was tethered to the anions in the melt. The channel's gap, which the barrier for electrons subtracts, is unchecked, as are the density, the permittivity and the bonds.", "properties": {}}, "caveats": ["The barriers rest on the dipoles of the film's faces, which the potential and the assumed amount of hydrogen set, and the standard errors leave that out. The potential feels no long-range field, and nothing keeps a film unpolarised. So a stack's barriers are for the film's middle, between faces whose own can differ by 2 eV. An insulator that is grown on a sheet may meet it quite differently, and its screening of the sheet's gap isn't included.", "A stack has a gap if r²SCAN gives it over 0.3 eV at its one k-point. The others are averaged in, and the mean is unsound if they are the majority.", "By our own rule, a cell is partly crystallised if its cations' strongest Bragg peak is over half a perfect crystal's. Glassy ones have 0.15 to 0.4 of it, and some lie between.", "The hybrid's gaps of these glasses can miss those of real films by about 2 eV either way. Silica's is 9.9 eV against a measured 8.9 (Afanas'ev and Stesmans, 2000).", "The quick quench leaves defects in some films, such as molecules of water, or silicon with under four anions."], "against_photoemission": "This very pair wasn't compared. In the check's Hf₀.₆₄Al₀.₃₆O₁.₈₂ on multilayer MoS₂, the barrier for holes is 0.34 eV below one group's measured value. In the check's HfO₂ on multilayer MoS₂, the barrier for holes is 0.19 eV above the median of 2 series of measurements (whose values span 0.2 eV). This design may miss by another amount.", "this_stack": {"electron_barrier_ev": 1.368, "hole_barrier_ev": 2.056, "r2scan_gap_at_one_k_point_ev": 2.139}, "mean_of_all_stacks": {"electron_barrier_ev": 1.162, "hole_barrier_ev": 2.266, "percent_with_a_gap": 100.0}, "partly_crystallised": false, "strongest_bragg_peak_of_the_cations": 0.322, "closest_pair_across_without_hydrogen": {"atoms": "S–O", "angstrom": 3.14}, "hydrogens_on_no_anion": 0, "oxygens_with_two_or_more_hydrogens": 1, "quench_ps": 14.1, "structure_from_learned_potential": {"lattice_angstrom": [[11.0, 0.0, 0.0], [-5.5, 9.526, 0.0], [0.0, 0.0, 25.669]], "sites_fractional": [["Mo", 0.1677, 0.6577, 0.059], ["S", 0.8339, 0.3236, 0.9984], ["S", 0.8343, 0.3248, 0.1195], ["Mo", 0.3333, 0.9907, 0.0593], ["S", 0.0013, 0.6582, 0.9983], ["S", 0.0003, 0.6578, 0.1193], ["Mo", 0.1674, 0.1585, 0.059], ["S", 0.8342, 0.8252, 0.9985], ["S", 0.8348, 0.8254, 0.1195], ["Mo", 0.3339, 0.491, 0.0591], ["S", 0.0008, 0.1581, 0.9985], ["S", 0.0012, 0.1589, 0.1195], ["Mo", 0.5002, 0.8239, 0.0595], ["S", 0.1677, 0.4914, 0.9985], ["S", 0.1672, 0.4915, 0.1195], ["Mo", 0.4996, 0.3244, 0.0589], ["S", 0.1675, 0.9918, 0.9985], ["S", 0.1668, 0.9919, 0.1197], ["Mo", 0.667, 0.6576, 0.059], ["S", 0.3337, 0.3248, 0.9984], ["S", 0.3338, 0.3249, 0.1196], ["Mo", 0.8348, 0.9917, 0.0593], ["S", 0.5003, 0.658, 0.9986], ["S", 0.5002, 0.6576, 0.1198], ["Mo", 0.6673, 0.1571, 0.0593], ["S", 0.3346, 0.8248, 0.9987], ["S", 0.3332, 0.8241, 0.1198], ["Mo", 0.8337, 0.4907, 0.0586], ["S", 0.5001, 0.1579, 0.9991], ["S", 0.5002, 0.1582, 0.1197], ["Mo", 0.0008, 0.8249, 0.0589], ["S", 0.6666, 0.4907, 0.9983], ["S", 0.6669, 0.4899, 0.119], ["Mo", 0.0011, 0.3246, 0.0589], ["S", 0.6676, 0.9896, 0.9995], ["S", 0.6674, 0.991, 0.1199], ["Nb", 0.1403, 0.0386, 0.4535], ["Nb", 0.6326, 0.3513, 0.3744], ["O", 0.0191, 0.1976, 0.5778], ["O", 0.7351, 0.4914, 0.753], ["O", 0.1632, 0.5138, 0.6872], ["Hf", 0.8199, 0.1578, 0.7409], ["O", 0.3294, 0.3593, 0.6501], ["O", 0.7932, 0.6778, 0.4411], ["Nb", 0.7557, 0.0963, 0.409], ["Nb", 0.5523, 0.8201, 0.3424], ["O", 0.9411, 0.2278, 0.4037], ["O", 0.4591, 0.5504, 0.4656], ["Hf", 0.0347, 0.4226, 0.4391], ["Nb", 0.7714, 0.709, 0.5098], ["O", 0.3103, 0.0284, 0.3914], ["O", 0.3979, 0.27, 0.744], ["O", 0.7937, 0.4345, 0.5593], ["O", 0.1441, 0.7501, 0.3558], ["O", 0.6165, 0.628, 0.6237], ["Hf", 0.5118, 0.0334, 0.8342], ["O", 0.1674, 0.9254, 0.5413], ["O", 0.6283, 0.1082, 0.8956], ["Hf", 0.8656, 0.0284, 0.5457], ["Nb", 0.2891, 0.1733, 0.6803], ["O", 0.892, 0.031, 0.7695], ["O", 0.3237, 0.9694, 0.7923], ["O", 0.6174, 0.3922, 0.66], ["O", 0.5731, 0.657, 0.3638], ["O", 0.077, 0.6414, 0.7809], ["O", 0.992, 0.04, 0.4857], ["Hf", 0.5379, 0.8898, 0.4969], ["O", 0.0241, 0.5982, 0.4385], ["O", 0.8701, 0.3327, 0.4858], ["O", 0.6177, 0.6977, 0.7246], ["Hf", 0.1181, 0.7197, 0.5019], ["O", 0.9896, 0.3387, 0.7688], ["O", 0.3513, 0.385, 0.5438], ["O", 0.2356, 0.5084, 0.5949], ["O", 0.1428, 0.7901, 0.6676], ["O", 0.3138, 0.8263, 0.4647], ["O", 0.3984, 0.9326, 0.6053], ["O", 0.0951, 0.4767, 0.3562], ["Hf", 0.1614, 0.8306, 0.7442], ["O", 0.9522, 0.8, 0.7387], ["O", 0.5238, 0.2704, 0.8206], ["O", 0.6753, 0.9452, 0.596], ["O", 0.5287, 0.2863, 0.5459], ["Hf", 0.599, 0.2917, 0.7388], ["O", 0.3151, 0.1609, 0.4868], ["Hf", 0.941, 0.6875, 0.3883], ["O", 0.4645, 0.3607, 0.4026], ["O", 0.5217, 0.0653, 0.5108], ["O", 0.8326, 0.8623, 0.6706], ["Hf", 0.4785, 0.3754, 0.4827], ["O", 0.5218, 0.8685, 0.8125], ["Nb", 0.2895, 0.1839, 0.3396], ["O", 0.7064, 0.6362, 0.221], ["O", 0.4846, 0.2005, 0.3235], ["O", 0.8242, 0.4753, 0.3751], ["O", 0.596, 0.7806, 0.2785], ["Nb", 0.8051, 0.4063, 0.6294], ["Hf", 0.7722, 0.6481, 0.7081], ["O", 0.6264, 0.5394, 0.5334], ["O", 0.4477, 0.9198, 0.3308], ["O", 0.6318, 0.9571, 0.7042], ["O", 0.5566, 0.9069, 0.4216], ["O", 0.2138, 0.4156, 0.447], ["O", 0.1332, 0.6982, 0.5807], ["Nb", 0.9836, 0.0097, 0.7121], ["O", 0.319, 0.571, 0.7832], ["O", 0.0725, 0.846, 0.4429], ["O", 0.6815, 0.1983, 0.5942], ["Hf", 0.6892, 0.6545, 0.2961], ["O", 0.3645, 0.18, 0.613], ["O", 0.4529, 0.7329, 0.6575], ["O", 0.6263, 0.4603, 0.3193], ["O", 0.1677, 0.0327, 0.746], ["O", 0.9318, 0.6943, 0.5321], ["O", 0.6958, 0.8329, 0.5034], ["O", 0.1365, 0.1204, 0.3923], ["O", 0.4507, 0.1088, 0.6926], ["O", 0.1115, 0.0036, 0.6487], ["O", 0.1383, 0.5388, 0.5062], ["O", 0.6715, 0.1899, 0.3825], ["Hf", 0.0286, 0.808, 0.6047], ["O", 0.7447, 0.9755, 0.3554], ["Nb", 0.301, 0.5236, 0.5211], ["Hf", 0.1061, 0.3231, 0.6382], ["O", 0.8734, 0.7445, 0.3273], ["Nb", 0.1421, 0.5225, 0.759], ["O", 0.3593, 0.6816, 0.3743], ["O", 0.3516, 0.0629, 0.8783], ["O", 0.3058, 0.7644, 0.7237], ["O", 0.6391, 0.3382, 0.4576], ["O", 0.1711, 0.1897, 0.8414], ["O", 0.7353, 0.2534, 0.6907], ["O", 0.2046, 0.0913, 0.2853], ["O", 0.9601, 0.3908, 0.6305], ["Nb", 0.6442, 0.8002, 0.6444], ["Hf", 0.3016, 0.1433, 0.8098], ["Hf", 0.2564, 0.6974, 0.6386], ["O", 0.139, 0.2122, 0.7022], ["O", 0.8729, 0.6134, 0.6444], ["Nb", 0.3144, 0.8621, 0.3874], ["Nb", 0.6985, 0.2631, 0.5174], ["O", 0.7445, 0.0785, 0.4907], ["O", 0.2974, 0.3612, 0.3333], ["Hf", 0.3767, 0.5083, 0.3905], ["Hf", 0.4981, 0.4127, 0.6027], ["Hf", 0.5692, 0.053, 0.65], ["O", 0.8777, 0.8612, 0.5716], ["O", 0.4182, 0.711, 0.537], ["O", 0.9111, 0.1354, 0.677], ["O", 0.6554, 0.159, 0.7808], ["Hf", 0.3682, 0.0666, 0.5538], ["Hf", 0.4777, 0.7573, 0.749], ["H", 0.4795, 0.1094, 0.3217], ["H", 0.1238, 0.5722, 0.3442], ["H", 0.6639, 0.6704, 0.1969], ["H", 0.0648, 0.4097, 0.3282], ["H", 0.3778, 0.1113, 0.9113], ["H", 0.0797, 0.176, 0.8336], ["H", 0.6975, 0.114, 0.9194], ["H", 0.5823, 0.3095, 0.8508]]}, "structure_after_r2scan": {"lattice_angstrom": [[11.0, 0.0, 0.0], [-5.5, 9.526, 0.0], [0.0, 0.0, 25.669]], "sites_fractional": [["Mo", 0.1742, 0.6378, 0.06], ["S", 0.8409, 0.3043, 0.9993], ["S", 0.8408, 0.3046, 0.1209], ["Mo", 0.3403, 0.9709, 0.0604], ["S", 0.0076, 0.6379, 0.9991], ["S", 0.0074, 0.6375, 0.1208], ["Mo", 0.1742, 0.1378, 0.0602], ["S", 0.8412, 0.8046, 0.9991], ["S", 0.8416, 0.8048, 0.1208], ["Mo", 0.3404, 0.4706, 0.0599], ["S", 0.0078, 0.1378, 0.9993], ["S", 0.0076, 0.1379, 0.1211], ["Mo", 0.5071, 0.8046, 0.0601], ["S", 0.174, 0.4709, 0.9991], ["S", 0.174, 0.471, 0.1208], ["Mo", 0.5074, 0.3048, 0.0602], ["S", 0.1741, 0.9712, 0.9994], ["S", 0.1737, 0.971, 0.1212], ["Mo", 0.6746, 0.6379, 0.06], ["S", 0.3406, 0.3041, 0.9992], ["S", 0.3408, 0.3046, 0.1211], ["Mo", 0.8414, 0.9712, 0.0602], ["S", 0.5073, 0.6378, 0.9993], ["S", 0.5069, 0.6377, 0.1204], ["Mo", 0.6741, 0.1379, 0.0602], ["S", 0.3408, 0.805, 0.9992], ["S", 0.3405, 0.8042, 0.121], ["Mo", 0.8407, 0.471, 0.0599], ["S", 0.5066, 0.138, 0.9999], ["S", 0.5074, 0.138, 0.1212], ["Mo", 0.0076, 0.8044, 0.06], ["S", 0.674, 0.471, 0.9991], ["S", 0.6746, 0.4709, 0.1207], ["Mo", 0.0075, 0.3043, 0.0601], ["S", 0.6746, 0.9707, 0.9998], ["S", 0.6742, 0.971, 0.121], ["Nb", 0.1395, 0.0453, 0.4532], ["Nb", 0.6295, 0.3633, 0.3754], ["O", 0.0212, 0.2059, 0.5775], ["O", 0.7303, 0.4941, 0.7507], ["O", 0.1638, 0.5152, 0.6868], ["Hf", 0.8196, 0.1618, 0.7393], ["O", 0.3248, 0.3628, 0.6508], ["O", 0.7908, 0.6848, 0.4406], ["Nb", 0.7611, 0.118, 0.4123], ["Nb", 0.5563, 0.8422, 0.3449], ["O", 0.9481, 0.2325, 0.4016], ["O", 0.459, 0.5657, 0.4679], ["Hf", 0.0342, 0.4305, 0.4347], ["Nb", 0.7697, 0.7161, 0.5095], ["O", 0.3049, 0.0406, 0.3937], ["O", 0.3948, 0.2703, 0.7438], ["O", 0.8082, 0.436, 0.5544], ["O", 0.139, 0.768, 0.352], ["O", 0.6176, 0.6315, 0.627], ["Hf", 0.5143, 0.0363, 0.8331], ["O", 0.1669, 0.9317, 0.54], ["O", 0.6382, 0.1039, 0.8922], ["Hf", 0.8666, 0.0347, 0.5471], ["Nb", 0.2859, 0.1743, 0.6799], ["O", 0.8887, 0.0333, 0.7687], ["O", 0.3246, 0.9709, 0.7907], ["O", 0.6175, 0.3971, 0.6585], ["O", 0.5762, 0.6773, 0.366], ["O", 0.0739, 0.6445, 0.7806], ["O", 0.9875, 0.0404, 0.4863], ["Hf", 0.5386, 0.8993, 0.4995], ["O", 0.0305, 0.609, 0.4341], ["O", 0.8459, 0.3285, 0.4686], ["O", 0.6152, 0.7015, 0.7243], ["Hf", 0.1154, 0.7238, 0.5006], ["O", 0.9865, 0.3427, 0.7661], ["O", 0.3485, 0.3953, 0.5447], ["O", 0.2279, 0.5111, 0.5945], ["O", 0.1398, 0.7897, 0.6665], ["O", 0.3115, 0.835, 0.4637], ["O", 0.4, 0.9433, 0.6018], ["O", 0.0887, 0.477, 0.3515], ["Hf", 0.1591, 0.831, 0.743], ["O", 0.9485, 0.8011, 0.7353], ["O", 0.5235, 0.2698, 0.8196], ["O", 0.6705, 0.9511, 0.5957], ["O", 0.53, 0.2967, 0.5456], ["Hf", 0.5962, 0.2937, 0.7375], ["O", 0.3113, 0.1719, 0.4876], ["Hf", 0.9386, 0.6967, 0.3864], ["O", 0.4589, 0.3758, 0.4034], ["O", 0.5181, 0.0764, 0.5069], ["O", 0.8288, 0.8677, 0.6705], ["Hf", 0.4735, 0.3861, 0.4832], ["O", 0.5217, 0.8703, 0.811], ["Nb", 0.2885, 0.2053, 0.3416], ["O", 0.6871, 0.633, 0.2229], ["O", 0.4803, 0.2126, 0.3259], ["O", 0.8204, 0.4852, 0.3738], ["O", 0.594, 0.7977, 0.2809], ["Nb", 0.8021, 0.4066, 0.6267], ["Hf", 0.7642, 0.6466, 0.7041], ["O", 0.6256, 0.5477, 0.5348], ["O", 0.4484, 0.9392, 0.3349], ["O", 0.6292, 0.9584, 0.7021], ["O", 0.5706, 0.921, 0.4255], ["O", 0.2154, 0.4271, 0.4466], ["O", 0.1336, 0.7044, 0.5788], ["Nb", 0.9812, 0.0081, 0.7131], ["O", 0.3165, 0.5735, 0.7837], ["O", 0.0698, 0.8519, 0.4422], ["O", 0.677, 0.2046, 0.5925], ["Hf", 0.6826, 0.6669, 0.2973], ["O", 0.3617, 0.1872, 0.6118], ["O", 0.4493, 0.7368, 0.6555], ["O", 0.6153, 0.473, 0.3222], ["O", 0.1657, 0.0313, 0.7459], ["O", 0.931, 0.7007, 0.5305], ["O", 0.6941, 0.8406, 0.5051], ["O", 0.1336, 0.1318, 0.3935], ["O", 0.4467, 0.1115, 0.6908], ["O", 0.1099, 0.0064, 0.6481], ["O", 0.1208, 0.5328, 0.5059], ["O", 0.6701, 0.2022, 0.3828], ["Hf", 0.0283, 0.8116, 0.6035], ["O", 0.7449, 0.9976, 0.3562], ["Nb", 0.2925, 0.529, 0.5209], ["Hf", 0.1035, 0.3239, 0.64], ["O", 0.8691, 0.7534, 0.3261], ["Nb", 0.1411, 0.5272, 0.7587], ["O", 0.3581, 0.6989, 0.3759], ["O", 0.3546, 0.0604, 0.8776], ["O", 0.3012, 0.7624, 0.7234], ["O", 0.631, 0.3501, 0.4569], ["O", 0.1718, 0.1859, 0.8423], ["O", 0.7305, 0.2537, 0.6883], ["O", 0.2053, 0.1153, 0.2868], ["O", 0.9574, 0.3946, 0.6325], ["Nb", 0.6425, 0.8072, 0.6446], ["Hf", 0.3012, 0.1415, 0.8097], ["Hf", 0.2519, 0.6953, 0.6372], ["O", 0.137, 0.2121, 0.704], ["O", 0.8693, 0.6154, 0.6411], ["Nb", 0.3048, 0.8713, 0.3873], ["Nb", 0.695, 0.2691, 0.5143], ["O", 0.7466, 0.0919, 0.4974], ["O", 0.2885, 0.3799, 0.3359], ["Hf", 0.3825, 0.5288, 0.3923], ["Hf", 0.4946, 0.4193, 0.6031], ["Hf", 0.5679, 0.0574, 0.648], ["O", 0.8739, 0.8638, 0.5724], ["O", 0.4054, 0.7178, 0.5368], ["O", 0.9106, 0.1388, 0.6756], ["O", 0.6546, 0.1618, 0.7786], ["Hf", 0.3663, 0.0753, 0.5524], ["Hf", 0.4734, 0.7566, 0.7488], ["H", 0.4762, 0.1215, 0.3256], ["H", 0.1345, 0.5726, 0.3382], ["H", 0.6313, 0.6426, 0.1963], ["H", 0.119, 0.4212, 0.3317], ["H", 0.3811, 0.1072, 0.9109], ["H", 0.0767, 0.1652, 0.846], ["H", 0.6808, 0.097, 0.9237], ["H", 0.5839, 0.3157, 0.8489]]}, "definitions": "The barrier for holes is the channel's valence edge less the insulator's, and that for electrons is the insulator's conduction edge less the channel's. By our own rule, the glass's valence edge passes over one filled level for every 20 anions, which in oxides usually puts it 0.2 to 0.7 eV under the highest, and with nitrogen can put it further. Its conduction edge passes over up to as many empty levels that are spread over fewer than ten atoms.", "run_times": ["r²SCAN and HSE06 on the channel in our DFT code, 2 runs (3 to 12 atoms): 8 to 30 s each on 16 vCPUs (AMD EPYC, Intel Xeon).", "melt, quench and vibrations of the glass with PET-MAD, 6 runs (96 atoms): 1,964 to 2,461 s each on 4 vCPUs (AMD EPYC).", "r²SCAN relaxation of the glass in our DFT code, 6 runs (96 atoms): 124 to 821 s each on 16 vCPUs (AMD EPYC).", "levels of the glass in our DFT code, once with HSE06 and twice with dielectric-dependent PBE0, 6 runs (96 atoms): 454 to 756 s each on 16 vCPUs (AMD EPYC, Intel Xeon).", "melt and quench of the film with PET-MAD, 16 runs (124 atoms): 992 to 2,353 s each on 4 vCPUs (AMD EPYC, Intel Xeon).", "relaxation of the sheet on the film with PET-MAD and D3, 16 runs (160 atoms): 532 to 794 s each on 4 vCPUs (AMD EPYC).", "r²SCAN+rVV10 relaxation of the stack in our DFT code, 16 runs (160 atoms): 77 to 261 s each on 16 vCPUs (AMD EPYC, Intel Xeon)."]}